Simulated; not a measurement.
{"formula": "Pt2Sc2O7", "space_group": "Fd-3m", "property": "core-level binding energy in X-ray photoemission", "of": {"line": "Pt 4f7/2"}, "method": {"name": "HSE06 without the valence electrons' spin–orbit coupling, with a core electron taken out of one atom in a supercell of 88 atoms, and the valence electrons relaxed (ΔSCF)", "program": "dft", "known_error": "In our tests without moments, this calculation in HSE06 put 15 measured lines of elements past Ti too low by 0.4 to 2.8 eV, so only differences between one element's crystals should be set against measurements."}, "notes": ["The hole leaves the supercell charged. The DFT code adds 0.31 eV for its periodic images, with the electrons' permittivity of 6.7 that it gives in r²SCAN.", "Counted from the valence band's top, an energy tells as much of that top as of the atom's charge, and a spectrum that is counted from the Fermi level would lie higher.", "The energies are the calculation's own, with no measured line to set their scale. In the supercell, the DFT code's search for a lower state of the electrons was off. Satellites, vibrations and surfaces are left out.", "The remaining notes are on the crystal's structure and ground state.", "In our tests on compounds of Rh, Ir, Pd, Pt or Au with oxygen or a halogen, the gap in r²SCAN was typically 30 to 50% narrower than HSE06's, which may itself be too wide."], "structure": {"origin_choice": 2, "cell": {"a": 9.86}, "sites": [["Pt", "16c", 0, 0, 0], ["Sc", "16d", 0.5, 0.5, 0.5], ["O", "8b", 0.375, 0.375, 0.375], ["O", "48f", 0.3486, 0.125, 0.125]], "relaxed_in": "r²SCAN", "starting_structure": "a calculated one from the Materials Project"}, "values": {"binding_energy_from_the_valence_band_top_eV": 71.56, "counted_from": "the valence band's top"}, "ground_state": {"method": "r²SCAN", "program": "dft", "energy_above_hull_meV_per_atom": 0, "magnetic_order": "none"}, "notes_on_the_results": {"notes": ["The same calculation in plain r²SCAN gives 73.03 eV. Part of that difference is the core's own, and alike in all of the element's crystals."]}, "run_times": {"this_property": ["HSE06 single point (22 atoms, 16 k-points): 14 s on 16 vCPUs (AMD EPYC).", "r²SCAN DFPT permittivity and Born charges with their ground state (22 atoms, 5×5×5 k-mesh, further k-points of its own for the field's response): 16 s on 16 vCPUs (AMD EPYC).", "pydefect, image-charge correction: 2 s on 4 vCPUs (AMD EPYC).", "HSE06 ΔSCF core-level binding energy from a ground state and a spin-polarised core-hole run (88 atoms, 4 k-points): 17 min on 16 vCPUs (AMD EPYC).", "r²SCAN single point (22 atoms, 16 k-points): 8 s on 4 vCPUs (AMD EPYC).", "r²SCAN ΔSCF core-level binding energy from a ground state and a spin-polarised core-hole run (88 atoms, 4 k-points): 46 s on 16 vCPUs (AMD EPYC).", "Together these used 5.0 vCPU-hours."]}}